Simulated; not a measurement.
{"formula": "Na2Ga2Te3S", "space_group": "C2", "property": "effective masses", "method": {"name": "r²SCAN+rVV10 without spin–orbit coupling or phonons, as the bare bands' conductivity masses, averaged over each edge's carriers at 300 K", "program": "The DFT code and BoltzTraP2 26.3.1", "known_error": "In our tests against HSE06 with spin–orbit coupling, r²SCAN's mean masses were 8% off for the electrons of 12 semiconductors and 13% off for the holes of nine, which were mostly too light."}, "notes": ["A carrier's mass is the harmonic mean over directions.", "The distance to the next band is the least at one k-point, among the states within 0.1 eV of the edge.", "Spin–orbit coupling on its heavy atoms can change the masses markedly.", "The remaining notes are on the crystal's structure and ground state.", "The gap in r²SCAN+rVV10 is typically 20 to 30% too narrow, by our tests.", "With spin–orbit coupling a gap in r²SCAN+rVV10 is usually too narrow, so it needn't be nearer the real one than the gap without."], "values": {"electron_mass_mₑ": 0.27, "electron_masses_by_direction_mₑ": {"at 20° from c": 0.24, "along b": 0.29, "at 20° from the normal to the bc plane": 0.3}, "electron_density_of_states_mass_mₑ": 0.26, "effective_density_of_conduction_states_at_300_K_per_cm3": 3.3e+18, "conduction_bottom_at": "Γ", "distance_to_the_next_conduction_band_eV": 0.66, "hole_mass_mₑ": 0.62, "hole_masses_by_direction_mₑ": {"at 8° from the normal to the bc plane": 0.36, "at 8° from c": 0.93, "along b": 1.0}, "hole_density_of_states_mass_mₑ": 0.64, "effective_density_of_valence_states_at_300_K_per_cm3": 1.3e+19, "valence_top_at": "Γ", "distance_to_the_next_valence_band_eV": 0.45}, "structure": {"cell": {"a": 11.652, "b": 7.056, "c": 6.863, "beta": 122.41}, "sites": [["Na", "4c", 0.0916, 0, 0.8265], ["Ga", "4c", 0.1191, 0.5422, 0.384], ["Te", "2a", 0, 0.3455, 0], ["Te", "4c", 0.2484, 0.2881, 0.7056], ["S", "2b", 0, 0.7151, 0.5]], "relaxed_in": "r²SCAN+rVV10", "starting_structure": "a calculated one from the Open Quantum Materials Database"}, "ground_state": {"method": "r²SCAN+rVV10", "program": "dft", "energy_above_hull_meV_per_atom": 22, "magnetic_order": "none"}, "run_times": {"this_property": ["r²SCAN+rVV10 single point with band energies, 5 runs (8 atoms, 48 k-points): from 4 s (bands at 68 k-points) to 25 s (bands at 320 k-points) on 16 vCPUs, summing to 1.7 min.", "r²SCAN+rVV10 single point with band energies (8 atoms, 48 k-points, bands at 63 k-points): 36 s on 4 vCPUs (Intel Xeon).", "BoltzTraP2, band interpolation and Boltzmann transport (8 atoms, 3 bands, 651 irreducible k-points): 33 s on 4 vCPUs (AMD EPYC).", "Together these used 32 vCPU-minutes."]}}